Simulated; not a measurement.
{"formula": "BaAg7Zn5", "space_group": "Imm2", "property": "plasma frequency and Fermi velocity", "method": {"name": "r²SCAN", "program": "The DFT code and BoltzTraP2 26.3.1", "known_error": "In our tests on 28 metals, its plasma frequencies missed the measured ones by 13% in the median and were mostly too high, most of all in the magnets Fe and FeSn, at 1.7 and 2.6 times the measured."}, "notes": ["BoltzTraP2 interpolated the bands from 1219 irreducible k-points. The sums over the Fermi surface are at 300 K, without spin–orbit coupling. The plasma frequency is Drude's, unscreened. All electrons are taken to have one mean free path λ, which isn't calculated. Correlations that make electrons heavier are left out."], "values": {"plasma_frequency_eV": 5.28, "rms_fermi_velocity_1e5_m_per_s": 7.6, "resistivity_times_mean_free_path_1e-16_ohm_m2": 14.2, "lowest_plasma_frequency_eV": 5.07, "highest_plasma_frequency_eV": 5.63, "resistivity_times_mean_free_path_along_best_axis_1e-16_ohm_m2": 12.6, "resistivity_times_mean_free_path_along_worst_axis_1e-16_ohm_m2": 15.5}, "structure": {"cell": {"a": 5.222, "b": 9.489, "c": 9.537}, "sites": [["Ba", "2a", 0, 0, 0], ["Ag", "2a", 0, 0, 0.3489], ["Ag", "2a", 0, 0, 0.6468], ["Ag", "2b", 0, 0.5, 0.2733], ["Ag", "4d", 0, 0.2728, 0.505], ["Ag", "4d", 0, 0.353, 0.0035], ["Zn", "2b", 0, 0.5, 0.7428], ["Zn", "8e", 0.2498, 0.2535, 0.7542]], "relaxed_in": "r²SCAN", "starting_structure": "a calculated one from the Alexandria database"}, "ground_state": {"method": "r²SCAN", "program": "dft", "energy_above_hull_meV_per_atom": 39, "magnetic_order": "none"}, "notes_on_the_results": {"notes": ["The plasma frequency is 5.63 eV along b, 5.13 along a and 5.07 along c, with a root mean square of 5.28. On their own k-mesh, these sums have 0.34 states per eV and atom at the Fermi level.", "The resistivity times λ is 12.6 × 10⁻¹⁶ Ω m² along b, 14.8 along a and 15.5 along c, with a harmonic mean of 14.2."]}, "run_times": {"this_property": ["r²SCAN single point with band energies, 8 runs (13 atoms, 180 k-points): from 18 s (bands at 59 k-points) to 2.0 min (bands at 320 k-points) on 16 vCPUs (AMD EPYC), summing to 6.6 min.", "BoltzTraP2, band interpolation and Boltzmann transport, 4 runs (13 atoms, 8 bands): from 8 s (390 irreducible k-points) to 17 s (1,219 irreducible k-points) on 4 vCPUs (AMD EPYC), summing to 45 s.", "Together these used 1.8 vCPU-hours."]}}